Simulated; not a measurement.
{"formula": "Ir2AgZn3", "space_group": "Cmmm", "property": "Bader charges", "method": {"name": "r²SCAN, with Bader's analysis of the density", "program": "our DFT code", "known_error": "In our tests on over 100 crystals, our DFT code's and VASP's mean charges of an element differed by 0.01 e in the median, and by about 0.3 e at most, in perchlorates, where our DFT code's match a calculation with all the electrons."}, "notes": ["Sites are numbered by element in the order of the structure's list, and are given only where an element's atoms differ by 0.05 e or more.", "A Bader charge is not an oxidation state: in a salt it's usually smaller, and in an alloy it also counts how the atoms share the space.", "Our own script averages the atoms' charges, and gives any maximum of the density on a bond between two like atoms of a non-metal or metalloid to those atoms.", "Electrons between the atoms, as in an electride, count as an atom's unless the density has a maximum there.", "The values leave out spin–orbit coupling."], "structure": {"cell": {"a": 4.255, "b": 12.868, "c": 3.075}, "sites": [["Ir", "4i", 0, 0.34, 0], ["Ag", "2a", 0, 0, 0], ["Zn", "2c", 0.5, 0, 0.5], ["Zn", "4j", 0, 0.1763, 0.5]], "relaxed_in": "r²SCAN", "starting_structure": "a calculated one from the Alexandria database"}, "values": {"mean_charges_e": {"Ir": -0.77, "Ag": -0.08, "Zn": 0.54}, "charges_of_unlike_sites_e": {"Zn1": 0.5, "Zn2": 0.56}, "mean_basin_volumes_Å3": {"Ir": 18.6, "Ag": 15.7, "Zn": 10.4}}, "ground_state": {"method": "r²SCAN", "program": "our DFT code", "energy_above_hull_meV_per_atom": 38, "magnetic_order": "none"}, "run_times": {"this_property": ["Our DFT code, r²SCAN single point with Bader charges (6 atoms, 1,080 k-points): 25 s on 4 vCPUs (AMD EPYC)."]}}